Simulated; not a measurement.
{"formula": "AgInW2O8", "space_group": "P2/c", "property": "quasiparticle band gap", "method": {"name": "G₀W₀ from r²SCAN with the DFT code's correction for the incomplete basis, without phonons or spin–orbit coupling, but for the values that name the coupling", "program": "The DFT code, with the basis correction from", "known_error": "In our tests on 29 compounds of Ag, G₀W₀ from r²SCAN with the basis correction and the self-energy's diagonal alone missed 16 measured band gaps by 0.2 eV on average (by 7% in the median) and by 0.4 at worst, and was too wide in 4 and too narrow in 12. It lay from 0.27 eV below to 0.70 eV above the 13 measured optical gaps, which excitons can lower, and differed from them by 9% in the median. Spin–orbit coupling was included in those tests."}, "notes": ["For the gap with spin–orbit coupling, each band edge is moved as the coupling moves it in r²SCAN.", "Excitons absorb light below this gap: by some tens of meV in a covalent semiconductor, by up to several tenths of an eV in an oxide, and by 1 to 4 eV where molecular ions or separate groups, such as NO₂⁻ or VO₄³⁻, hold them.", "Coordinates of k are in the reciprocal axes of the conventional cell."], "structure": {"cell": {"a": 10.271, "b": 5.84, "c": 5.039, "beta": 90.84}, "sites": [["Ag", "2e", 0, 0.186, 0.25], ["In", "2f", 0.5, 0.1858, 0.25], ["W", "4g", 0.2597, 0.3223, 0.7549], ["O", "4g", 0.1476, 0.1319, 0.6197], ["O", "4g", 0.1714, 0.4051, 0.0622], ["O", "4g", 0.369, 0.3961, 0.4514], ["O", "4g", 0.3847, 0.1234, 0.8963]], "relaxed_in": "r²SCAN", "starting_structure": "a calculated one from the Materials Project"}, "values": {"band_gap_eV": 4.04, "gap_type": "indirect, but nearly direct", "valence_top_at": "near k = (0.31, 0.01, 0.43)", "conduction_bottom_at": "near k = (0.14, 0.5, −0.23)", "least_direct_gap_eV": 4.1, "least_direct_gap_at": "near k = (0.15, 0.5, −0.29)", "numerical_error_eV": 0.25, "quasiparticle_weight_at_valence_top": 0.73, "quasiparticle_weight_at_conduction_bottom": 0.78, "gap_between_the_same_states_in_r²SCAN_eV": 2.41, "gap_between_the_same_states_with_bare_exchange_eV": 12.9, "band_gap_with_spin_orbit_eV": 3.96, "least_direct_gap_with_spin_orbit_eV": 4.01}, "measured": ["Measured on InAg(WO4)2 (P2/c): band gap 3.12 eV (nanostructure, UV-vis diffuse reflectance)."], "ground_state": {"method": "r²SCAN", "program": "dft", "energy_above_hull_meV_per_atom": 0, "band_gap_eV": 2.41, "band_gap_with_spin_orbit_eV": 2.33, "magnetic_order": "none"}, "notes_on_the_results": {"notes": ["Other k-points, in another valley or along a flat band, lie so near an edge in energy that whether the gap is direct is too close to tell. Taken at face value, the valence band is 0.02 eV lower at a point near k = (0.25, 0.42, −0.43) than at a point near k = (0.31, 0.01, 0.43), and the conduction band is 0.02 eV higher at the zone-boundary point k = (0.5, 0.5, 0) than at a point near k = (0.14, 0.5, −0.23).", "On 18 k-points, with the screening and the empty bands cut off at 100 eV, G₀W₀'s gap is an unconverged 3.76 eV between the final edge states. Extrapolating the mesh, from 8 and 18 points, changes that by +0.01 eV. The DFT code's own correction for the incomplete basis, taken from two further runs on that finer mesh, one without it and one with it and with the program's own choice of bands and screening cutoff, changes it by +0.27 eV. An edge lies between the mesh's points, where the correction is interpolated. The numerical error is about ±0.25 eV, mostly from the basis. The basis's share of that error isn't measured for this crystal, but is taken as 40% of the correction, and at least 0.25 eV.", "The compact d levels of Ag converge very slowly with the basis in GW, so where they form a band edge, the gap rests on the DFT code's correction for that basis, and may be off by a few tenths of an eV.", "As is usual, this G₀W₀ takes only the self-energy's diagonal, and linearises the quasiparticle equation. The weights Z are from the runs without the basis correction.", "The DFT code gives the quasiparticle levels and their correction for the basis, and our own scripts extrapolate them in k-points and interpolate them onto a denser mesh of k-points."]}, "run_times": {"this_property": ["G₀W₀@r²SCAN quasiparticle energies with their ground state (24 atoms, 8 k-points, 794 bands, 100 eV screening cutoff): 48 s on 4 vCPUs (AMD EPYC).", "G₀W₀@r²SCAN quasiparticle energies with their ground state (24 atoms, 18 k-points, 794 bands, 100 eV screening cutoff): 32 s on 16 vCPUs (AMD EPYC).", "r²SCAN single point with band energies, 2 runs (24 atoms, 36 k-points): 13 s (bands at 7 k-points) and 14 s (bands at 5 k-points) on 4 vCPUs (AMD EPYC).", "G₀W₀@r²SCAN quasiparticle energies without the basis correction, with their ground state (24 atoms, 18 k-points, 794 bands, 100 eV screening cutoff): 8.1 min on 4 vCPUs (Intel Xeon).", "G₀W₀@r²SCAN quasiparticle energies with the basis correction, with their ground state (24 atoms, 18 k-points, 550 bands, 101 eV screening cutoff): 7.0 min on 4 vCPUs (Intel Xeon).", "r²SCAN+SOC single point with band energies (24 atoms, 36 k-points, with a search for the band edges over many further k-points): 24 s on 16 vCPUs (AMD EPYC).", "Together these used 80 vCPU-minutes."]}}